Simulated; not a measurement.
{"formula": "Na6SrBr8", "space_group": "Fm-3m", "property": "spin–orbit splittings at the band edges", "method": {"name": "r²SCAN with spin–orbit coupling", "program": "dft", "known_error": "In our tests on 11 semiconductors with no atom heavier than tellurium, r²SCAN's split-off energies were typically 5% under the measured ones (in Carrier and Wei, arXiv:cond-mat/0403409), while its gaps are usually too narrow, and its spin splittings have had only one test against measurement (Sakano et al., arXiv:1205.3005)."}, "notes": ["The bands, and so the gap, were made self-consistent with spin–orbit coupling, with no atom moved.", "The crystal has an inversion, which with time reversal keeps every level twofold, so no band's spins are split.", "The remaining notes are on the crystal's structure and ground state.", "The gap of a halide in r²SCAN+rVV10 is typically 25 to 35% too narrow, by our tests."], "caution": "Some of these results are doubtful; see the notes after them.", "values": {"r²SCAN_gap_without_the_coupling_eV": 5.06, "r²SCAN_gap_with_the_coupling_eV": 4.9, "valence_top_at": "Γ", "conduction_bottom_at": "Γ", "valence_spin_splitting_meV": 0, "valence_spin_splitting_coefficient_α_eV_Å": 0, "conduction_spin_splitting_meV": 0, "conduction_spin_splitting_coefficient_α_eV_Å": 0}, "structure": {"cell": {"a": 11.888}, "sites": [["Na", "24d", 0, 0.25, 0.25], ["Sr", "4a", 0, 0, 0], ["Br", "8c", 0.25, 0.25, 0.25], ["Br", "24e", 0.2525, 0, 0]], "relaxed_in": "r²SCAN+rVV10", "starting_structure": "a calculated one from the Alexandria database"}, "ground_state": {"method": "r²SCAN+rVV10", "program": "dft", "energy_above_hull_meV_per_atom": 24, "magnetic_order": "none"}, "notes_on_the_results": {"notes": ["Without the coupling, the valence edge at Γ is a threefold level. With it, the second pair of levels there lies under 1 meV lower than the first, and the third 349 meV lower. The closest fit to one threefold level has a split-off energy of 349 meV. That doesn't count as a value, since without the coupling another level lies 329 meV lower, and the coupling here may be strong enough to mingle the two.", "Without the coupling, the conduction edge isn't a threefold level that lies clear of the other bands, so it gets no split-off energy."]}, "run_times": {"this_property": ["r²SCAN single point, 2 runs (15 atoms): 6 s (5×5×5 k-mesh) and 8 s (3×3×3 k-mesh) on 4 vCPUs.", "r²SCAN single point with band energies, 2 runs (15 atoms, 3×3×3 k-mesh): 7 s (bands at 22 k-points) and 13 s (bands at 2 k-points) on 4 vCPUs.", "r²SCAN+SOC single point with band energies (15 atoms, 3×3×3 k-mesh, with a search for the band edges over many further k-points): 12 s on 16 vCPUs (Intel Xeon).", "Together these used 5.5 vCPU-minutes."]}}